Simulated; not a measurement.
{"formula": "KPbP", "space_group": "P6_3mc", "property": "effective masses", "method": {"name": "r²SCAN+rVV10 without spin–orbit coupling or phonons, as the bare bands' conductivity masses, averaged over each edge's carriers at 300 K", "program": "The DFT code and BoltzTraP2 26.3.1", "known_error": "In our tests against HSE06 with spin–orbit coupling, r²SCAN's mean masses were 8% off for the electrons of 12 semiconductors and 13% off for the holes of nine, which were mostly too light."}, "notes": ["A carrier's mass is the harmonic mean over directions.", "The distance to the next band is the least at one k-point, among the states within 0.1 eV of the edge.", "Spin–orbit coupling on its heavy atoms can change the masses markedly.", "Coordinates of k are in the reciprocal axes of the conventional cell."], "caution": "The crystal's structure or ground state is in some doubt; see the notes after the results.", "values": {"electron_mass_mₑ": 0.18, "electron_masses_by_direction_mₑ": {"in the ab plane": 0.15, "along c": 0.32}, "electron_density_of_states_mass_mₑ": 0.18, "effective_density_of_conduction_states_at_300_K_per_cm3": 2e+18, "conduction_bottom_at": "Γ", "distance_to_the_next_conduction_band_eV": 0.41, "hole_mass_mₑ": 0.53, "hole_masses_by_direction_mₑ": {"in the ab plane": 1.1, "along c": 0.26}, "hole_density_of_states_mass_mₑ": 1.7, "effective_density_of_valence_states_at_300_K_per_cm3": 5.3e+19, "valence_top_at": "near k = (0.08, 0, 0)", "distance_to_the_next_valence_band_eV": 0.55}, "structure": {"cell": {"a": 4.14, "c": 12.367}, "sites": [["K", "2b", "1/3", "2/3", 0], ["Pb", "2a", 0, 0, 0.2264], ["P", "2b", "1/3", "2/3", 0.3329]], "relaxed_in": "r²SCAN+rVV10", "starting_structure": "a calculated one, made by putting other elements into a structure from the Materials Project or the Crystallography Open Database and relaxing it with the learned potential PET-OMat"}, "ground_state": {"method": "r²SCAN+rVV10", "program": "dft", "energy_above_hull_meV_per_atom": 5, "magnetic_order": "none"}, "notes_on_the_results": {"notes": ["The remaining notes are on the crystal's structure and ground state.", "Spin–orbit coupling narrows the gap in r²SCAN+rVV10 little, if at all. In our tests on such compounds of Pb, Bi or Po, that gap was typically 20 to 30% narrower than HSE06's, which may itself be too wide."]}, "run_times": {"this_property": ["r²SCAN+rVV10 single point with band energies, 5 runs (6 atoms, 192 k-points): from 7 s (bands at 1 k-point) to 27 s (bands at 112 k-points) on 4 vCPUs, summing to 65 s.", "r²SCAN+rVV10 single point with band energies, 2 runs (6 atoms, 192 k-points, bands at 320 k-points): 8 to 11 s each on 16 vCPUs.", "BoltzTraP2, band interpolation and Boltzmann transport (6 atoms, 3 bands, 275 irreducible k-points): 20 s on 4 vCPUs (Intel Xeon).", "Together these used 11 vCPU-minutes."]}}